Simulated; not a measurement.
{"material": "amorphous Ta₀.₇La₀.₃O₂.₂ on GaN", "family": "amorphous insulators on GaN and silicon carbide", "design": {"channel": "GaN", "host": "Ta", "guest": "La", "share": 0.3, "nitrogen": 0}, "what": "one periodic stack of amorphous Ta₀.₇La₀.₃O₂.₂ and GaN(0001), with two interfaces", "formula": "Ga120La9Ta21H18N120O75", "method": "Quenched from the melt with the learned potential PET-MAD, and partly relaxed in r²SCAN with the channel's inner planes held. The barriers use this stack's line-up, HSE06 edges for the channel, and dielectric-dependent PBE0 edges for the vibrating glass. The channel is two mirrored halves, whose backs are capped with hydrogen and face each other across a gap.", "check_against_measurements": {"summary": "Barriers for holes were compared with 18 photoemission values from three groups, mostly of simple oxides on GaN. A change of insulator within one group's values was 0.63 eV off, against 1.03 eV for predicting no change, but among the metal oxides alone it was hardly better than predicting no change. Barriers for electrons failed the same check (1.6 eV off, no better than no change), and oxynitrides, the interface's own dipole and the other properties are unchecked.", "properties": {"barrier for holes": {"bar": "missed, with an error in a change of 0.63 eV, where 0.5 was allowed and predicting no change gives 1.03", "least_change_taken_as_resolved": "0.65 eV"}}, "failed": {"barrier for electrons": "an error in a change of 1.63 eV, against a bar of 0.50 and 1.60 for predicting no change"}}, "known_limit": "Against 12 measured cases on GaN and SiC, ten of this method's conduction edges were within about 0.8 eV, as often high as low. MgO's was about 3 eV too low, and that of an oxide of Al and Ti 1.5 eV too high. So a change in the barrier for electrons between insulators was no better than predicting none.", "caveats": ["By our own rule, a cell is partly crystallised if its cations' strongest Bragg peak is over half a perfect crystal's. Glassy ones have 0.15 to 0.4 of it, and some lie between.", "The hybrid's gaps of these glasses can miss those of real films by about 2 eV either way. Silica's is 9.9 eV against a measured 8.9 (Afanas'ev and Stesmans, 2000), and MgO's barriers on GaN are 2.3 eV for holes and 0.1 for electrons, against a measured 1.2 and 2.8 (Supardan and colleagues, 2019)."], "against_photoemission": "This very pair wasn't compared. In the check's Ta₂O₅ on GaN, the insulator's conduction edge over the channel's valence edge is 0.78 eV above one group's measured value, and the barrier for holes is 0.44 eV above one group's measured value. This design may miss by another amount.", "quench_ps": 13.8, "partly_crystallised": false, "strongest_bragg_peak_of_the_cations": 0.251, "barriers_ev": {"electrons": 1.222, "holes": 1.349}, "r2scan_gap_at_one_k_point_ev": 2.43, "largest_force_left_ev_angstrom": 0.071, "structure_from_learned_potential": {"lattice_angstrom": [[9.567, 5.524, 0.0], [-9.567, 5.524, 0.0], [0.0, 0.0, 46.41]], "sites_fractional": [["Ga", 0.996, 0.4959, 0.6043], ["Ga", 0.1704, 0.8302, 0.6071], ["Ga", 0.9911, 0.9939, 0.6068], ["Ga", 0.1643, 0.3299, 0.6047], ["Ga", 0.3306, 0.6609, 0.6021], ["Ga", 0.3326, 0.1696, 0.6053], ["Ga", 0.4998, 0.5012, 0.6036], ["Ga", 0.6593, 0.8344, 0.6006], ["Ga", 0.4955, 0.0003, 0.6043], ["Ga", 0.6665, 0.3325, 0.6059], ["Ga", 0.8309, 0.663, 0.6038], ["Ga", 0.8312, 0.1607, 0.6038], ["N", 0.162, 0.6613, 0.5907], ["N", 0.3285, 0.0008, 0.591], ["N", 0.1596, 0.1595, 0.5919], ["N", 0.3315, 0.4949, 0.5897], ["N", 0.4908, 0.8328, 0.5885], ["N", 0.5032, 0.3351, 0.5908], ["N", 0.6664, 0.6685, 0.5904], ["N", 0.8325, 0.9988, 0.5894], ["N", 0.6655, 0.165, 0.5915], ["N", 0.8305, 0.4967, 0.5904], ["N", 0.0012, 0.8311, 0.5932], ["N", 0.9974, 0.3294, 0.591], ["Ga", 0.1657, 0.6664, 0.5487], ["Ga", 0.3322, 0.9999, 0.5491], ["Ga", 0.1656, 0.1652, 0.5494], ["Ga", 0.3331, 0.4991, 0.5481], ["Ga", 0.4984, 0.8338, 0.5475], ["Ga", 0.5008, 0.3333, 0.5488], ["Ga", 0.6667, 0.6664, 0.5482], ["Ga", 0.8345, 0.0007, 0.548], ["Ga", 0.6664, 0.1665, 0.5489], ["Ga", 0.8327, 0.499, 0.5486], ["Ga", 0.0011, 0.8338, 0.5498], ["Ga", 0.0001, 0.333, 0.5488], ["N", 0.0, 0.5, 0.5348], ["N", 0.1667, 0.8333, 0.5348], ["N", 0.0, 0.0, 0.5348], ["N", 0.1667, 0.3333, 0.5348], ["N", 0.3333, 0.6667, 0.5348], ["N", 0.3333, 0.1667, 0.5348], ["N", 0.5, 0.5, 0.5348], ["N", 0.6667, 0.8333, 0.5348], ["N", 0.5, 0.0, 0.5348], ["N", 0.6667, 0.3333, 0.5348], ["N", 0.8333, 0.6667, 0.5348], ["N", 0.8333, 0.1667, 0.5348], ["Ga", 0.0, 0.5, 0.4926], ["Ga", 0.1667, 0.8333, 0.4926], ["Ga", 0.0, 0.0, 0.4926], ["Ga", 0.1667, 0.3333, 0.4926], ["Ga", 0.3333, 0.6667, 0.4926], ["Ga", 0.3333, 0.1667, 0.4926], ["Ga", 0.5, 0.5, 0.4926], ["Ga", 0.6667, 0.8333, 0.4926], ["Ga", 0.5, 0.0, 0.4926], ["Ga", 0.6667, 0.3333, 0.4926], ["Ga", 0.8333, 0.6667, 0.4926], ["Ga", 0.8333, 0.1667, 0.4926], ["N", 0.1667, 0.6667, 0.4788], ["N", 0.3333, 1.0, 0.4788], ["N", 0.1667, 0.1667, 0.4788], ["N", 0.3333, 0.5, 0.4788], ["N", 0.5, 0.8333, 0.4788], ["N", 0.5, 0.3333, 0.4788], ["N", 0.6667, 0.6667, 0.4788], ["N", 0.8333, 1.0, 0.4788], ["N", 0.6667, 0.1667, 0.4788], ["N", 0.8333, 0.5, 0.4788], ["N", 0.0, 0.8333, 0.4788], ["N", 1.0, 0.3333, 0.4788], ["Ga", 0.1667, 0.6667, 0.4367], ["Ga", 0.3333, 1.0, 0.4367], ["Ga", 0.1667, 0.1667, 0.4367], ["Ga", 0.3333, 0.5, 0.4367], ["Ga", 0.5, 0.8333, 0.4367], ["Ga", 0.5, 0.3333, 0.4367], ["Ga", 0.6667, 0.6667, 0.4367], ["Ga", 0.8333, 1.0, 0.4367], ["Ga", 0.6667, 0.1667, 0.4367], ["Ga", 0.8333, 0.5, 0.4367], ["Ga", 0.0, 0.8333, 0.4367], ["Ga", 1.0, 0.3333, 0.4367], ["N", 0.0, 0.5, 0.4229], ["N", 0.1667, 0.8333, 0.4229], ["N", 0.0, 0.0, 0.4229], ["N", 0.1667, 0.3333, 0.4229], ["N", 0.3333, 0.6667, 0.4229], ["N", 0.3333, 0.1667, 0.4229], ["N", 0.5, 0.5, 0.4229], ["N", 0.6667, 0.8333, 0.4229], ["N", 0.5, 0.0, 0.4229], ["N", 0.6667, 0.3333, 0.4229], ["N", 0.8333, 0.6667, 0.4229], ["N", 0.8333, 0.1667, 0.4229], ["Ga", 0.0, 0.5, 0.3807], ["Ga", 0.1667, 0.8333, 0.3807], ["Ga", 0.0, 0.0, 0.3807], ["Ga", 0.1667, 0.3333, 0.3807], ["Ga", 0.3333, 0.6667, 0.3807], ["Ga", 0.3333, 0.1667, 0.3807], ["Ga", 0.5, 0.5, 0.3807], ["Ga", 0.6667, 0.8333, 0.3807], ["Ga", 0.5, 0.0, 0.3807], ["Ga", 0.6667, 0.3333, 0.3807], ["Ga", 0.8333, 0.6667, 0.3807], ["Ga", 0.8333, 0.1667, 0.3807], ["N", 0.1667, 0.6667, 0.3669], ["N", 0.3333, 1.0, 0.3669], ["N", 0.1667, 0.1667, 0.3669], ["N", 0.3333, 0.5, 0.3669], ["N", 0.5, 0.8333, 0.3669], ["N", 0.5, 0.3333, 0.3669], ["N", 0.6667, 0.6667, 0.3669], ["N", 0.8333, 1.0, 0.3669], ["N", 0.6667, 0.1667, 0.3669], ["N", 0.8333, 0.5, 0.3669], ["N", 0.0, 0.8333, 0.3669], ["N", 1.0, 0.3333, 0.3669], ["H", 0.3333, 1.0, 0.3449], ["H", 0.1667, 0.1667, 0.3449], ["H", 0.3333, 0.5, 0.3449], ["H", 0.5, 0.8333, 0.3449], ["H", 0.6667, 0.6667, 0.3449], ["H", 0.6667, 0.1667, 0.3449], ["H", 0.8333, 0.5, 0.3449], ["H", 0.0, 0.8333, 0.3449], ["H", 1.0, 0.3333, 0.3449], ["Ga", 0.004, 0.5035, 0.0007], ["Ga", 0.1695, 0.8352, 0.0028], ["Ga", 0.0065, 0.0065, 0.0004], ["Ga", 0.1732, 0.3375, 0.0005], ["Ga", 0.3349, 0.6684, 0.9984], ["Ga", 0.3381, 0.1721, 0.9999], ["Ga", 0.5046, 0.4993, 0.0009], ["Ga", 0.6715, 0.8344, 0.9988], ["Ga", 0.5081, 0.0026, 0.0018], ["Ga", 0.671, 0.3363, 0.9995], ["Ga", 0.8362, 0.6723, 0.0006], ["Ga", 0.8408, 0.171, 0.9994], ["N", 0.1694, 0.6678, 0.0141], ["N", 0.3389, 0.0039, 0.0142], ["N", 0.1725, 0.1706, 0.0142], ["N", 0.3371, 0.5037, 0.0137], ["N", 0.5036, 0.8332, 0.0132], ["N", 0.5054, 0.3321, 0.0142], ["N", 0.6694, 0.6691, 0.0146], ["N", 0.8368, 0.0038, 0.0132], ["N", 0.6748, 0.1711, 0.0135], ["N", 0.8366, 0.5042, 0.0133], ["N", 0.0051, 0.8396, 0.0145], ["N", 0.0047, 0.3369, 0.0138], ["Ga", 0.1675, 0.6663, 0.0561], ["Ga", 0.3344, 0.0012, 0.0561], ["Ga", 0.1676, 0.1671, 0.056], ["Ga", 0.3339, 0.5008, 0.0556], ["Ga", 0.5005, 0.8324, 0.0555], ["Ga", 0.5007, 0.333, 0.056], ["Ga", 0.6669, 0.6672, 0.056], ["Ga", 0.8333, 0.0003, 0.0555], ["Ga", 0.6683, 0.1677, 0.0558], ["Ga", 0.8336, 0.5007, 0.0557], ["Ga", 0.0003, 0.8343, 0.0563], ["Ga", 0.0006, 0.3335, 0.0559], ["N", 0.0, 0.5, 0.0698], ["N", 0.1667, 0.8333, 0.0698], ["N", 0.0, 0.0, 0.0698], ["N", 0.1667, 0.3333, 0.0698], ["N", 0.3333, 0.6667, 0.0698], ["N", 0.3333, 0.1667, 0.0698], ["N", 0.5, 0.5, 0.0698], ["N", 0.6667, 0.8333, 0.0698], ["N", 0.5, 0.0, 0.0698], ["N", 0.6667, 0.3333, 0.0698], ["N", 0.8333, 0.6667, 0.0698], ["N", 0.8333, 0.1667, 0.0698], ["Ga", 0.0, 0.5, 0.1119], ["Ga", 0.1667, 0.8333, 0.1119], ["Ga", 0.0, 0.0, 0.1119], ["Ga", 0.1667, 0.3333, 0.1119], ["Ga", 0.3333, 0.6667, 0.1119], ["Ga", 0.3333, 0.1667, 0.1119], ["Ga", 0.5, 0.5, 0.1119], ["Ga", 0.6667, 0.8333, 0.1119], ["Ga", 0.5, 0.0, 0.1119], ["Ga", 0.6667, 0.3333, 0.1119], ["Ga", 0.8333, 0.6667, 0.1119], ["Ga", 0.8333, 0.1667, 0.1119], ["N", 0.1667, 0.6667, 0.1257], ["N", 0.3333, 1.0, 0.1257], ["N", 0.1667, 0.1667, 0.1257], ["N", 0.3333, 0.5, 0.1257], ["N", 0.5, 0.8333, 0.1257], ["N", 0.5, 0.3333, 0.1257], ["N", 0.6667, 0.6667, 0.1257], ["N", 0.8333, 1.0, 0.1257], ["N", 0.6667, 0.1667, 0.1257], ["N", 0.8333, 0.5, 0.1257], ["N", 0.0, 0.8333, 0.1257], ["N", 1.0, 0.3333, 0.1257], ["Ga", 0.1667, 0.6667, 0.1679], ["Ga", 0.3333, 1.0, 0.1679], ["Ga", 0.1667, 0.1667, 0.1679], ["Ga", 0.3333, 0.5, 0.1679], ["Ga", 0.5, 0.8333, 0.1679], ["Ga", 0.5, 0.3333, 0.1679], ["Ga", 0.6667, 0.6667, 0.1679], ["Ga", 0.8333, 1.0, 0.1679], ["Ga", 0.6667, 0.1667, 0.1679], ["Ga", 0.8333, 0.5, 0.1679], ["Ga", 0.0, 0.8333, 0.1679], ["Ga", 1.0, 0.3333, 0.1679], ["N", 0.0, 0.5, 0.1817], ["N", 0.1667, 0.8333, 0.1817], ["N", 0.0, 0.0, 0.1817], ["N", 0.1667, 0.3333, 0.1817], ["N", 0.3333, 0.6667, 0.1817], ["N", 0.3333, 0.1667, 0.1817], ["N", 0.5, 0.5, 0.1817], ["N", 0.6667, 0.8333, 0.1817], ["N", 0.5, 0.0, 0.1817], ["N", 0.6667, 0.3333, 0.1817], ["N", 0.8333, 0.6667, 0.1817], ["N", 0.8333, 0.1667, 0.1817], ["Ga", 0.0, 0.5, 0.2238], ["Ga", 0.1667, 0.8333, 0.2238], ["Ga", 0.0, 0.0, 0.2238], ["Ga", 0.1667, 0.3333, 0.2238], ["Ga", 0.3333, 0.6667, 0.2238], ["Ga", 0.3333, 0.1667, 0.2238], ["Ga", 0.5, 0.5, 0.2238], ["Ga", 0.6667, 0.8333, 0.2238], ["Ga", 0.5, 0.0, 0.2238], ["Ga", 0.6667, 0.3333, 0.2238], ["Ga", 0.8333, 0.6667, 0.2238], ["Ga", 0.8333, 0.1667, 0.2238], ["N", 0.1667, 0.6667, 0.2376], ["N", 0.3333, 1.0, 0.2376], ["N", 0.1667, 0.1667, 0.2376], ["N", 0.3333, 0.5, 0.2376], ["N", 0.5, 0.8333, 0.2376], ["N", 0.5, 0.3333, 0.2376], ["N", 0.6667, 0.6667, 0.2376], ["N", 0.8333, 1.0, 0.2376], ["N", 0.6667, 0.1667, 0.2376], ["N", 0.8333, 0.5, 0.2376], ["N", 0.0, 0.8333, 0.2376], ["N", 1.0, 0.3333, 0.2376], ["H", 0.3333, 1.0, 0.2596], ["H", 0.1667, 0.1667, 0.2596], ["H", 0.3333, 0.5, 0.2596], ["H", 0.5, 0.8333, 0.2596], ["H", 0.6667, 0.6667, 0.2596], ["H", 0.6667, 0.1667, 0.2596], ["H", 0.8333, 0.5, 0.2596], ["H", 0.0, 0.8333, 0.2596], ["H", 1.0, 0.3333, 0.2596], ["Ta", 0.5412, 0.6921, 0.7597], ["O", 0.8054, 0.624, 0.6431], ["O", 0.3611, 0.2333, 0.7709], ["O", 0.9263, 0.9646, 0.6455], ["O", 0.5588, 0.6067, 0.7937], ["Ta", 0.6513, 0.0587, 0.7999], ["O", 0.4719, 0.6667, 0.8422], ["O", 0.8593, 0.7173, 0.9626], ["O", 0.2059, 0.3608, 0.8417], ["Ta", 0.3852, 0.8201, 0.6627], ["O", 0.8728, 0.2056, 0.9581], ["O", 0.7164, 0.7284, 0.9094], ["O", 0.7247, 0.1218, 0.7548], ["O", 0.7084, 0.3353, 0.9596], ["Ta", 0.8364, 0.6459, 0.7415], ["O", 0.8788, 0.0293, 0.9148], ["O", 0.6108, 0.8624, 0.7952], ["O", 0.3585, 0.6649, 0.8967], ["O", 0.1965, 0.8053, 0.6457], ["O", 0.7015, 0.757, 0.6823], ["O", 0.7524, 0.2904, 0.7997], ["O", 0.6377, 0.8772, 0.6373], ["O", 0.4831, 0.0689, 0.791], ["Ta", 0.3297, 0.3676, 0.6682], ["O", 0.3672, 0.427, 0.883], ["O", 0.1712, 0.179, 0.906], ["O", 0.9186, 0.24, 0.8536], ["O", 0.7743, 0.2544, 0.9002], ["Ta", 0.9367, 0.3942, 0.8754], ["La", 0.0456, 0.6427, 0.6834], ["Ta", 0.6682, 0.7407, 0.8231], ["Ta", 0.8595, 0.8482, 0.9366], ["O", 0.465, 0.0031, 0.6439], ["Ta", 0.3205, 0.5532, 0.8647], ["O", 0.8479, 0.1123, 0.8019], ["Ta", 0.3794, 0.1513, 0.8023], ["O", 0.0021, 0.5007, 0.96], ["O", 0.9423, 0.4012, 0.6976], ["La", 0.4971, 0.6244, 0.9345], ["O", 0.3468, 0.6638, 0.6416], ["La", 0.8533, 0.6735, 0.8797], ["O", 0.3584, 0.5822, 0.7532], ["La", 0.2708, 0.3452, 0.7377], ["O", 0.3272, 0.1698, 0.8466], ["O", 0.8342, 0.1555, 0.6459], ["La", 0.9231, 0.3684, 0.7515], ["O", 0.8087, 0.5956, 0.7005], ["La", 0.8917, 0.0208, 0.7528], ["O", 0.5419, 0.326, 0.8174], ["Ta", 0.8542, 0.3502, 0.9384], ["Ta", 0.2316, 0.2337, 0.8675], ["O", 0.6252, 0.0527, 0.8384], ["O", 0.8428, 0.4576, 0.8494], ["O", 0.2698, 0.2209, 0.6961], ["O", 0.3229, 0.4808, 0.6958], ["La", 0.455, 0.1651, 0.6816], ["Ta", 0.7724, 0.9421, 0.6669], ["O", 0.0169, 0.8219, 0.847], ["Ta", 0.0281, 0.2486, 0.8166], ["O", 0.6858, 0.8289, 0.9594], ["O", 0.966, 0.4671, 0.6439], ["La", 0.7247, 0.0222, 0.8803], ["Ta", 0.0327, 0.9533, 0.8218], ["O", 0.858, 0.8545, 0.802], ["O", 0.5355, 0.4079, 0.6884], ["O", 0.1278, 0.5285, 0.8658], ["O", 0.9798, 0.6014, 0.7381], ["O", 0.3249, 0.6646, 0.9588], ["O", 0.9994, 0.0259, 0.9602], ["O", 0.6414, 0.6203, 0.7401], ["O", 0.0884, 0.1421, 0.7956], ["O", 0.0521, 0.0945, 0.8503], ["O", 0.0583, 0.3969, 0.7953], ["O", 0.2752, 0.7592, 0.6948], ["O", 0.7901, 0.542, 0.7793], ["O", 0.1621, 0.3139, 0.9611], ["O", 0.5074, 0.4807, 0.9629], ["O", 0.5612, 0.9026, 0.6852], ["O", 0.3344, 0.1543, 0.9597], ["O", 0.3566, 0.2169, 0.6433], ["Ta", 0.6706, 0.5807, 0.6715], ["O", 0.9899, 0.8328, 0.9132], ["O", 0.7185, 0.6051, 0.8346], ["Ta", 0.0436, 0.1921, 0.9331], ["O", 0.7493, 0.8591, 0.855], ["O", 0.6176, 0.8648, 0.7394], ["O", 0.5072, 0.5179, 0.6439], ["La", 0.1753, 0.6757, 0.9254], ["Ta", 0.8287, 0.3034, 0.6658], ["O", 0.9293, 0.5156, 0.907], ["O", 0.1948, 0.843, 0.9626], ["O", 0.5083, 0.0119, 0.9617], ["Ta", 0.6173, 0.0238, 0.7194], ["O", 0.6819, 0.3202, 0.6467], ["O", 0.8187, 0.0422, 0.7025], ["O", 0.0279, 0.3376, 0.9117], ["O", 0.3286, 0.9323, 0.9102], ["O", 0.6858, 0.1948, 0.6953], ["Ta", 0.7312, 0.437, 0.8137], ["O", 0.0343, 0.2472, 0.7425], ["Ta", 0.349, 0.0021, 0.9464], ["O", 0.9347, 0.8341, 0.7423], ["O", 0.1972, 0.9811, 0.8039], ["O", 0.1832, 0.3396, 0.6437], ["O", 0.4558, 0.0247, 0.723]]}, "structure_after_r2scan": {"lattice_angstrom": [[9.567, 5.524, 0.0], [-9.567, 5.524, 0.0], [0.0, 0.0, 46.41]], "sites_fractional": [["Ga", 0.9956, 0.4952, 0.6044], ["Ga", 0.1695, 0.8296, 0.607], ["Ga", 0.991, 0.9936, 0.6067], ["Ga", 0.1638, 0.3296, 0.6045], ["Ga", 0.3306, 0.661, 0.602], ["Ga", 0.3316, 0.1691, 0.6052], ["Ga", 0.499, 0.5008, 0.6033], ["Ga", 0.6597, 0.8348, 0.6004], ["Ga", 0.4949, 0.9989, 0.605], ["Ga", 0.6655, 0.3318, 0.6056], ["Ga", 0.8303, 0.662, 0.6039], ["Ga", 0.831, 0.1606, 0.6039], ["N", 0.1617, 0.6609, 0.5908], ["N", 0.3287, 0.0004, 0.5912], ["N", 0.1591, 0.1595, 0.5917], ["N", 0.3311, 0.495, 0.5896], ["N", 0.4907, 0.8328, 0.5886], ["N", 0.5024, 0.3348, 0.5907], ["N", 0.6663, 0.6683, 0.5904], ["N", 0.8331, 0.9993, 0.5893], ["N", 0.6646, 0.164, 0.5917], ["N", 0.8301, 0.4962, 0.5904], ["N", 0.0002, 0.8305, 0.5931], ["N", 0.9968, 0.3292, 0.591], ["Ga", 0.1656, 0.6663, 0.5488], ["Ga", 0.3323, 0.9999, 0.5493], ["Ga", 0.1654, 0.1652, 0.5494], ["Ga", 0.333, 0.4991, 0.5481], ["Ga", 0.4982, 0.8339, 0.5476], ["Ga", 0.5007, 0.3332, 0.5488], ["Ga", 0.6668, 0.6665, 0.5482], ["Ga", 0.8348, 0.001, 0.548], ["Ga", 0.6661, 0.1661, 0.5491], ["Ga", 0.8327, 0.499, 0.5486], ["Ga", 0.001, 0.8338, 0.5498], ["Ga", 0.9999, 0.333, 0.5488], ["N", 0.0, 0.5, 0.5348], ["N", 0.1667, 0.8333, 0.5348], ["N", 0.0, 0.0, 0.5348], ["N", 0.1667, 0.3333, 0.5348], ["N", 0.3333, 0.6667, 0.5348], ["N", 0.3333, 0.1667, 0.5348], ["N", 0.5, 0.5, 0.5348], ["N", 0.6667, 0.8333, 0.5348], ["N", 0.5, 0.0, 0.5348], ["N", 0.6667, 0.3333, 0.5348], ["N", 0.8333, 0.6667, 0.5348], ["N", 0.8333, 0.1667, 0.5348], ["Ga", 0.0, 0.5, 0.4926], ["Ga", 0.1667, 0.8333, 0.4926], ["Ga", 0.0, 0.0, 0.4926], ["Ga", 0.1667, 0.3333, 0.4926], ["Ga", 0.3333, 0.6667, 0.4926], ["Ga", 0.3333, 0.1667, 0.4926], ["Ga", 0.5, 0.5, 0.4926], ["Ga", 0.6667, 0.8333, 0.4926], ["Ga", 0.5, 0.0, 0.4926], ["Ga", 0.6667, 0.3333, 0.4926], ["Ga", 0.8333, 0.6667, 0.4926], ["Ga", 0.8333, 0.1667, 0.4926], ["N", 0.1667, 0.6667, 0.4788], ["N", 0.3333, 1.0, 0.4788], ["N", 0.1667, 0.1667, 0.4788], ["N", 0.3333, 0.5, 0.4788], ["N", 0.5, 0.8333, 0.4788], ["N", 0.5, 0.3333, 0.4788], ["N", 0.6667, 0.6667, 0.4788], ["N", 0.8333, 1.0, 0.4788], ["N", 0.6667, 0.1667, 0.4788], ["N", 0.8333, 0.5, 0.4788], ["N", 0.0, 0.8333, 0.4788], ["N", 1.0, 0.3333, 0.4788], ["Ga", 0.1667, 0.6667, 0.4367], ["Ga", 0.3333, 1.0, 0.4367], ["Ga", 0.1667, 0.1667, 0.4367], ["Ga", 0.3333, 0.5, 0.4367], ["Ga", 0.5, 0.8333, 0.4367], ["Ga", 0.5, 0.3333, 0.4367], ["Ga", 0.6667, 0.6667, 0.4367], ["Ga", 0.8333, 1.0, 0.4367], ["Ga", 0.6667, 0.1667, 0.4367], ["Ga", 0.8333, 0.5, 0.4367], ["Ga", 0.0, 0.8333, 0.4367], ["Ga", 1.0, 0.3333, 0.4367], ["N", 0.0, 0.5, 0.4229], ["N", 0.1667, 0.8333, 0.4229], ["N", 0.0, 0.0, 0.4229], ["N", 0.1667, 0.3333, 0.4229], ["N", 0.3333, 0.6667, 0.4229], ["N", 0.3333, 0.1667, 0.4229], ["N", 0.5, 0.5, 0.4229], ["N", 0.6667, 0.8333, 0.4229], ["N", 0.5, 0.0, 0.4229], ["N", 0.6667, 0.3333, 0.4229], ["N", 0.8333, 0.6667, 0.4229], ["N", 0.8333, 0.1667, 0.4229], ["Ga", 0.0, 0.5, 0.3807], ["Ga", 0.1667, 0.8333, 0.3807], ["Ga", 0.0, 0.0, 0.3807], ["Ga", 0.1667, 0.3333, 0.3807], ["Ga", 0.3333, 0.6667, 0.3807], ["Ga", 0.3333, 0.1667, 0.3807], ["Ga", 0.5, 0.5, 0.3807], ["Ga", 0.6667, 0.8333, 0.3807], ["Ga", 0.5, 0.0, 0.3807], ["Ga", 0.6667, 0.3333, 0.3807], ["Ga", 0.8333, 0.6667, 0.3807], ["Ga", 0.8333, 0.1667, 0.3807], ["N", 0.1667, 0.6667, 0.3669], ["N", 0.3333, 1.0, 0.3669], ["N", 0.1667, 0.1667, 0.3669], ["N", 0.3333, 0.5, 0.3669], ["N", 0.5, 0.8333, 0.3669], ["N", 0.5, 0.3333, 0.3669], ["N", 0.6667, 0.6667, 0.3669], ["N", 0.8333, 1.0, 0.3669], ["N", 0.6667, 0.1667, 0.3669], ["N", 0.8333, 0.5, 0.3669], ["N", 0.0, 0.8333, 0.3669], ["N", 1.0, 0.3333, 0.3669], ["H", 0.3333, 1.0, 0.3449], ["H", 0.1667, 0.1667, 0.3449], ["H", 0.3333, 0.5, 0.3449], ["H", 0.5, 0.8333, 0.3449], ["H", 0.6667, 0.6667, 0.3449], ["H", 0.6667, 0.1667, 0.3449], ["H", 0.8333, 0.5, 0.3449], ["H", 0.0, 0.8333, 0.3449], ["H", 1.0, 0.3333, 0.3449], ["Ga", 0.0022, 0.5027, 0.0005], ["Ga", 0.1683, 0.8349, 0.0029], ["Ga", 0.0043, 0.0057, 0.0003], ["Ga", 0.1713, 0.3367, 0.0002], ["Ga", 0.3327, 0.6677, 0.9982], ["Ga", 0.3366, 0.1724, 0.9999], ["Ga", 0.5036, 0.4995, 0.0008], ["Ga", 0.669, 0.833, 0.9989], ["Ga", 0.5068, 0.0024, 0.0016], ["Ga", 0.6694, 0.3363, 0.9998], ["Ga", 0.8349, 0.6721, 0.001], ["Ga", 0.8389, 0.1705, 0.9995], ["N", 0.1677, 0.6673, 0.0141], ["N", 0.3379, 0.0038, 0.0142], ["N", 0.1706, 0.17, 0.0141], ["N", 0.3355, 0.5031, 0.0136], ["N", 0.5017, 0.8328, 0.0132], ["N", 0.5039, 0.3322, 0.0143], ["N", 0.6682, 0.6687, 0.0148], ["N", 0.8349, 0.0031, 0.0132], ["N", 0.6733, 0.1709, 0.0135], ["N", 0.8355, 0.504, 0.0134], ["N", 0.0043, 0.8398, 0.0145], ["N", 0.0034, 0.3365, 0.0138], ["Ga", 0.1672, 0.6662, 0.0561], ["Ga", 0.3343, 0.0013, 0.0561], ["Ga", 0.1673, 0.1671, 0.056], ["Ga", 0.3335, 0.5007, 0.0555], ["Ga", 0.5001, 0.8324, 0.0554], ["Ga", 0.5005, 0.333, 0.056], ["Ga", 0.6666, 0.6671, 0.0561], ["Ga", 0.833, 0.0001, 0.0555], ["Ga", 0.668, 0.1676, 0.0558], ["Ga", 0.8335, 0.5006, 0.0557], ["Ga", 0.0002, 0.8344, 0.0563], ["Ga", 0.0005, 0.3336, 0.0558], ["N", 0.0, 0.5, 0.0698], ["N", 0.1667, 0.8333, 0.0698], ["N", 0.0, 0.0, 0.0698], ["N", 0.1667, 0.3333, 0.0698], ["N", 0.3333, 0.6667, 0.0698], ["N", 0.3333, 0.1667, 0.0698], ["N", 0.5, 0.5, 0.0698], ["N", 0.6667, 0.8333, 0.0698], ["N", 0.5, 0.0, 0.0698], ["N", 0.6667, 0.3333, 0.0698], ["N", 0.8333, 0.6667, 0.0698], ["N", 0.8333, 0.1667, 0.0698], ["Ga", 0.0, 0.5, 0.1119], ["Ga", 0.1667, 0.8333, 0.1119], ["Ga", 0.0, 0.0, 0.1119], ["Ga", 0.1667, 0.3333, 0.1119], ["Ga", 0.3333, 0.6667, 0.1119], ["Ga", 0.3333, 0.1667, 0.1119], ["Ga", 0.5, 0.5, 0.1119], ["Ga", 0.6667, 0.8333, 0.1119], ["Ga", 0.5, 0.0, 0.1119], ["Ga", 0.6667, 0.3333, 0.1119], ["Ga", 0.8333, 0.6667, 0.1119], ["Ga", 0.8333, 0.1667, 0.1119], ["N", 0.1667, 0.6667, 0.1257], ["N", 0.3333, 1.0, 0.1257], ["N", 0.1667, 0.1667, 0.1257], ["N", 0.3333, 0.5, 0.1257], ["N", 0.5, 0.8333, 0.1257], ["N", 0.5, 0.3333, 0.1257], ["N", 0.6667, 0.6667, 0.1257], ["N", 0.8333, 1.0, 0.1257], ["N", 0.6667, 0.1667, 0.1257], ["N", 0.8333, 0.5, 0.1257], ["N", 0.0, 0.8333, 0.1257], ["N", 1.0, 0.3333, 0.1257], ["Ga", 0.1667, 0.6667, 0.1679], ["Ga", 0.3333, 1.0, 0.1679], ["Ga", 0.1667, 0.1667, 0.1679], ["Ga", 0.3333, 0.5, 0.1679], ["Ga", 0.5, 0.8333, 0.1679], ["Ga", 0.5, 0.3333, 0.1679], ["Ga", 0.6667, 0.6667, 0.1679], ["Ga", 0.8333, 1.0, 0.1679], ["Ga", 0.6667, 0.1667, 0.1679], ["Ga", 0.8333, 0.5, 0.1679], ["Ga", 0.0, 0.8333, 0.1679], ["Ga", 1.0, 0.3333, 0.1679], ["N", 0.0, 0.5, 0.1817], ["N", 0.1667, 0.8333, 0.1817], ["N", 0.0, 0.0, 0.1817], ["N", 0.1667, 0.3333, 0.1817], ["N", 0.3333, 0.6667, 0.1817], ["N", 0.3333, 0.1667, 0.1817], ["N", 0.5, 0.5, 0.1817], ["N", 0.6667, 0.8333, 0.1817], ["N", 0.5, 0.0, 0.1817], ["N", 0.6667, 0.3333, 0.1817], ["N", 0.8333, 0.6667, 0.1817], ["N", 0.8333, 0.1667, 0.1817], ["Ga", 0.0, 0.5, 0.2238], ["Ga", 0.1667, 0.8333, 0.2238], ["Ga", 0.0, 0.0, 0.2238], ["Ga", 0.1667, 0.3333, 0.2238], ["Ga", 0.3333, 0.6667, 0.2238], ["Ga", 0.3333, 0.1667, 0.2238], ["Ga", 0.5, 0.5, 0.2238], ["Ga", 0.6667, 0.8333, 0.2238], ["Ga", 0.5, 0.0, 0.2238], ["Ga", 0.6667, 0.3333, 0.2238], ["Ga", 0.8333, 0.6667, 0.2238], ["Ga", 0.8333, 0.1667, 0.2238], ["N", 0.1667, 0.6667, 0.2376], ["N", 0.3333, 1.0, 0.2376], ["N", 0.1667, 0.1667, 0.2376], ["N", 0.3333, 0.5, 0.2376], ["N", 0.5, 0.8333, 0.2376], ["N", 0.5, 0.3333, 0.2376], ["N", 0.6667, 0.6667, 0.2376], ["N", 0.8333, 1.0, 0.2376], ["N", 0.6667, 0.1667, 0.2376], ["N", 0.8333, 0.5, 0.2376], ["N", 0.0, 0.8333, 0.2376], ["N", 1.0, 0.3333, 0.2376], ["H", 0.3333, 1.0, 0.2596], ["H", 0.1667, 0.1667, 0.2596], ["H", 0.3333, 0.5, 0.2596], ["H", 0.5, 0.8333, 0.2596], ["H", 0.6667, 0.6667, 0.2596], ["H", 0.6667, 0.1667, 0.2596], ["H", 0.8333, 0.5, 0.2596], ["H", 0.0, 0.8333, 0.2596], ["H", 1.0, 0.3333, 0.2596], ["Ta", 0.5327, 0.6908, 0.7594], ["O", 0.806, 0.6251, 0.6433], ["O", 0.3488, 0.2302, 0.7697], ["O", 0.9292, 0.9653, 0.6456], ["O", 0.5478, 0.6062, 0.7938], ["Ta", 0.6412, 0.0632, 0.7998], ["O", 0.459, 0.6656, 0.8415], ["O", 0.8556, 0.7163, 0.9631], ["O", 0.1923, 0.359, 0.8423], ["Ta", 0.3759, 0.8154, 0.6634], ["O", 0.8657, 0.2035, 0.9584], ["O", 0.7063, 0.7209, 0.9102], ["O", 0.7121, 0.12, 0.7543], ["O", 0.7022, 0.3347, 0.9599], ["Ta", 0.8252, 0.6439, 0.7418], ["O", 0.8691, 0.0246, 0.9154], ["O", 0.6035, 0.8632, 0.7949], ["O", 0.3487, 0.6625, 0.8969], ["O", 0.1912, 0.8032, 0.6458], ["O", 0.7025, 0.7578, 0.6814], ["O", 0.7353, 0.286, 0.8001], ["O", 0.6416, 0.8823, 0.6368], ["O", 0.4701, 0.0663, 0.7906], ["Ta", 0.3274, 0.3676, 0.668], ["O", 0.3569, 0.4255, 0.8824], ["O", 0.1603, 0.176, 0.906], ["O", 0.9059, 0.2403, 0.8536], ["O", 0.7641, 0.2545, 0.9006], ["Ta", 0.9245, 0.3956, 0.8752], ["La", 0.0358, 0.6412, 0.6838], ["Ta", 0.6561, 0.7444, 0.8227], ["Ta", 0.8512, 0.8436, 0.937], ["O", 0.4602, 1.0, 0.6445], ["Ta", 0.3095, 0.552, 0.8645], ["O", 0.8373, 0.114, 0.8016], ["Ta", 0.3646, 0.1479, 0.8013], ["O", 0.9972, 0.499, 0.96], ["O", 0.9292, 0.4012, 0.698], ["La", 0.4861, 0.6181, 0.9342], ["O", 0.3476, 0.6655, 0.6415], ["La", 0.84, 0.6728, 0.8789], ["O", 0.3498, 0.5841, 0.7525], ["La", 0.2616, 0.3469, 0.7373], ["O", 0.3094, 0.163, 0.8456], ["O", 0.8335, 0.1562, 0.6458], ["La", 0.9103, 0.3701, 0.7526], ["O", 0.7984, 0.5919, 0.701], ["La", 0.8826, 0.0225, 0.7536], ["O", 0.5257, 0.3242, 0.8169], ["Ta", 0.8473, 0.3486, 0.9386], ["Ta", 0.2199, 0.2311, 0.8675], ["O", 0.6142, 0.0482, 0.8384], ["O", 0.8275, 0.4552, 0.8496], ["O", 0.2648, 0.2216, 0.6962], ["O", 0.3203, 0.4828, 0.6952], ["La", 0.4497, 0.1633, 0.6815], ["Ta", 0.7736, 0.9435, 0.6664], ["O", 0.0087, 0.8238, 0.8472], ["Ta", 0.0159, 0.2487, 0.8172], ["O", 0.677, 0.8237, 0.9595], ["O", 0.9637, 0.4649, 0.6439], ["La", 0.7181, 0.0235, 0.8805], ["Ta", 0.0255, 0.9558, 0.822], ["O", 0.8488, 0.8581, 0.803], ["O", 0.5296, 0.4062, 0.6878], ["O", 0.1157, 0.5273, 0.8663], ["O", 0.9711, 0.6027, 0.7382], ["O", 0.3189, 0.6616, 0.9587], ["O", 0.9924, 0.0224, 0.9603], ["O", 0.6278, 0.6122, 0.7402], ["O", 0.0798, 0.144, 0.7963], ["O", 0.0372, 0.094, 0.8507], ["O", 0.0451, 0.3979, 0.7964], ["O", 0.2638, 0.7484, 0.6952], ["O", 0.7778, 0.5358, 0.7789], ["O", 0.1555, 0.3109, 0.961], ["O", 0.5039, 0.4803, 0.9628], ["O", 0.5543, 0.8937, 0.6849], ["O", 0.3296, 0.1544, 0.9599], ["O", 0.3522, 0.2157, 0.6431], ["Ta", 0.6672, 0.5799, 0.671], ["O", 0.9796, 0.8282, 0.9129], ["O", 0.7077, 0.605, 0.8336], ["Ta", 0.0342, 0.1895, 0.9333], ["O", 0.7325, 0.8496, 0.8564], ["O", 0.6165, 0.8638, 0.7391], ["O", 0.5055, 0.5183, 0.6434], ["La", 0.1672, 0.6759, 0.9251], ["Ta", 0.8236, 0.3024, 0.6656], ["O", 0.9203, 0.5149, 0.9074], ["O", 0.1921, 0.8422, 0.9627], ["O", 0.5035, 0.0108, 0.9615], ["Ta", 0.6104, 0.019, 0.7184], ["O", 0.6787, 0.3206, 0.6463], ["O", 0.8133, 0.0417, 0.7022], ["O", 0.0162, 0.3324, 0.9117], ["O", 0.3207, 0.9325, 0.9103], ["O", 0.6775, 0.1884, 0.6943], ["Ta", 0.715, 0.4365, 0.8139], ["O", 0.0253, 0.2521, 0.7432], ["Ta", 0.3446, 0.0027, 0.9465], ["O", 0.92, 0.832, 0.7432], ["O", 0.1841, 0.9769, 0.8023], ["O", 0.1813, 0.3401, 0.6434], ["O", 0.4457, 0.0157, 0.7211]]}, "definitions": "The barrier for holes is the channel's valence edge less the insulator's, and that for electrons is the insulator's conduction edge less the channel's. By our own rule, the glass's valence edge passes over one filled level for every 20 anions, which in oxides usually puts it 0.2 to 0.7 eV under the highest, and with nitrogen can put it further. Its conduction edge passes over up to as many empty levels that are spread over fewer than ten atoms.", "run_times": ["r²SCAN and HSE06 on the channel's crystal (4 atoms): 11 s on 16 vCPUs (Intel Xeon).", "melt, quench and vibrations of the glass with PET-MAD, 6 runs (96 atoms): 793 to 2,011 s each on 4 vCPUs (AMD EPYC, Intel Xeon).", "r²SCAN relaxation of the glass in the DFT code, 6 runs (96 atoms): 142 to 574 s each on 16 vCPUs (AMD EPYC, Intel Xeon).", "levels of the glass in the DFT code, once with HSE06 and twice with dielectric-dependent PBE0, 6 runs (96 atoms): 222 to 411 s each on 16 vCPUs (AMD EPYC, Intel Xeon).", "melt and quench of the insulator on the channel with PET-MAD, 10 runs (273 atoms): 825 to 3,302 s each on 16 vCPUs (AMD EPYC, Intel Xeon).", "r²SCAN relaxation of the stack in the DFT code, 10 runs (363 atoms): 360 to 1,024 s each on 16 vCPUs (AMD EPYC, Intel Xeon)."]}